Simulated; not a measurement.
{"formula": "Y2ScN3", "space_group": "P-3m1", "property": "point defect", "of": {"defect": "interstitial H"}, "method": {"name": "r²SCAN supercell at one k-point, searched from several starting structures in PBEsol, corrected for its size, and set against HSE06's band edges", "program": "VASP 6.6.1, with our DFT code for the band edges and the permittivity, and pydefect 0.10.1 for the correction", "known_error": "Hydrogen's levels were 0.07 eV from measured ones on average in eight semiconductors; formation energies were 0.5 eV off for Schottky and Frenkel pairs, nearly all in halides, and a like calculation of neutral oxygen vacancies was 0.8 eV off."}, "notes": ["Charges from +1 to −1 were calculated, in a supercell of 54 atoms whose images lie 10.1 Å apart. There, at one mean-value k-point, away from Γ, VASP relaxed twelve defect structures with PBEsol, and then, with r²SCAN, the best at each charge that the defect held. A relaxation stops, often at its first step in the second functional, once it is predicted to gain under 4 meV more in the first or 8 meV in the second, and that gain is counted. One that runs out of steps may have up to 50 meV left. The size correction (after Kumagai and Oba) uses a static permittivity of 67 to 70 by axis.", "Only its likeliest places were calculated, so a lower one may have been missed. Only the nearest neighbours are listed, so longer bonds may be left out."], "caution": "Some of these results are doubtful; see the notes after them.", "values": {"host_band_gap_eV": 0.99, "stable_charges": [1, 0], "transition_levels": [{"charges": "+1/0", "above_valence_band_eV": 0.99, "below_conduction_band_eV": 0.0, "kind": "shallow donor"}], "formation_energy_with_fermi_level_at_valence_band_top_eV": {"+1": -0.09, "0": 0.9}, "formation_energy_with_fermi_level_in_mid_gap_eV": 0.41, "growth_for_these_energies": {"favours_the_defect": "most", "chemical_potentials_from_elements_at_0_K_eV": {"H": -0.71}, "in_equilibrium_with": ["H₂ gas at 1000 K and 1 bar"]}}, "structure": {"cell": {"a": 3.373, "c": 8.256}, "sites": [["Y", "2d", "1/3", "2/3", 0.3266], ["Sc", "1a", 0, 0, 0], ["N", "1b", 0, 0, 0.5], ["N", "2d", "1/3", "2/3", 0.8458]], "relaxed_in": "r²SCAN", "starting_structure": "a calculated one from the Open Quantum Materials Database"}, "ground_state": {"method": "r²SCAN", "program": "our DFT code", "energy_above_hull_meV_per_atom": 51, "magnetic_order": "none"}, "notes_on_the_results": {"notes": ["Aligned by the mean electrostatic potential, HSE06's valence-band top lies 0.45 eV below r²SCAN's, and its conduction-band bottom 0.07 eV above r²SCAN's, whose gap is 0.46 eV with the supercell's settings. Unless it is said below, a deep level stays put while those edges move, so its depth changes by that edge's shift.", "The level (+1/0) is shallow: no deeper state of its electron was found by a search that began in PBEsol, and a hydrogen-like model with a calculated band mass of 0.24 free-electron masses binds it by under 0.01 eV.", "At a charge of +1, it has 1 N at 1.02 Å.", "With the Fermi level at the valence-band top, the formation energy is 3.53 eV at a charge of −1. By these runs that charge is never stable, and in a larger cell the defect may not keep it.", "H₂ is taken as no richer than at 1000 K and 1 bar, and all else is at 0 K. With the Fermi level less than 0.09 eV above the valence-band top its energy is below zero, so it would form until it had pushed the Fermi level back.", "The remaining notes are on the crystal's structure and ground state.", "In r²SCAN, a gap as narrow as this crystal's is often half the real one, or less."]}, "run_times": {"this_property": ["Our DFT code, r²SCAN single point (6 atoms, 144 k-points): 4 s on 4 vCPUs (Intel Xeon 6975P-C).", "Our DFT code, HSE06 single point with band energies (6 atoms, 243 k-points, bands at 1 k-point): 21 s on 16 vCPUs (AMD EPYC).", "Our DFT code, r²SCAN single point with band energies (6 atoms, 243 k-points, bands at 4 k-points): 7 s on 4 vCPUs (Intel Xeon Platinum 8488C).", "Our DFT code, r²SCAN DFPT Γ-point phonons, permittivity and Born charges with their ground state (6 atoms, 243 k-points, 1,125-point k-mesh for the density and further k-points of its own for the field's response): 87 s on 4 vCPUs (AMD EPYC 9R45).", "pydefect, finite-size charge corrections, 12 runs: 1 to 2 s each on 4 vCPUs (AMD EPYC), summing to 21 s.", "Its runs, timed or not, include those on the perfect crystal, and any on an element, but not those behind its hull of competing phases."]}}